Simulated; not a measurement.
{"formula": "Rb2FeCl2F2", "space_group": "C2/m", "property": "relaxed structure and formation energy", "method": {"name": "r²SCAN+U (U = 2.5 eV on Fe)", "program": "dft", "known_error": "On oxides and halides with a U in our tests, it missed measured formation enthalpies by 0.03 eV per atom and volumes by 1% on average. Its competing phases and elements may have used any of our builds. Put on one zero, their energies agreed within 0.13 meV per atom in nine of ten, but about one magnetic run in fifty ended in another state."}, "notes": ["A learned potential took the relaxation's first steps, and DFT finished it. No distortion of lower symmetry was looked for, except any that an order of spins or orbitals brings, so the crystal may be unstable against one.", "The hull is built from a list of measured and predicted phases of these elements, in the same method. Most of those were relaxed by a learned potential and then loosely by DFT, which in a few left the potential's cell as it was.", "The energies of the metals with a U, and of O₂, F₂ and Cl₂, each have a shift that is fitted to measured formation enthalpies.", "In our tests on fluorides of Cr and Co, the method favoured the metal's higher valence by about 0.2 eV per metal atom, which bears on the energy above the hull.", "The formation energy is relative to bcc Rb, Fe's fitted energy, Cl₂'s fitted energy and F₂'s fitted energy.", "Our list of phases has no other structure of this formula, so none was compared.", "In our tests on five chlorides and bromides, the gap in r²SCAN with a U was up to 1.5 eV too narrow. We have tested no fluoride, whose gap may be several eV too narrow.", "r²SCAN+U can choose the wrong magnetic order, or give one to a crystal that really has none."], "caution": "Some of these results are doubtful; see the notes after them.", "structure": {"cell": {"a": 12.793, "b": 3.963, "c": 7.332, "beta": 119.99}, "sites": [["Rb", "4i", 0.1779, 0, 0.7059], ["Fe", "2a", 0, 0, 0], ["Cl", "4i", 0.4562, 0, 0.7285], ["F", "4i", 0.1659, 0, 0.0723]], "relaxed_in": "r²SCAN+U (U = 2.5 eV on Fe)", "before_relaxation": {"source": "a calculated one from the Alexandria database", "space_group": "C2/m", "cell": {"a": 13.154, "b": 4.011, "c": 7.402, "beta": 120.24}, "sites": [["Rb", "4i", 0.18, 0, 0.7079], ["Fe", "2a", 0, 0, 0], ["Cl", "4i", 0.4562, 0, 0.7285], ["F", "4i", 0.165, 0, 0.0732]]}}, "values": {"formation_energy_eV_per_atom": -2.345, "energy_above_hull_meV_per_atom": 15, "band_gap_eV": 3.73, "gap_is_direct": false, "least_direct_gap_eV": 3.95, "density_g_per_cm3": 3.46, "volume_Å3_per_atom": 22.99, "magnetic_order": "ferromagnetic", "kind_of_order_is_decided_in_this_method": false, "net_moment_μB_per_formula_unit": 4.0, "dimensions_of_bonding": 3, "is_polar": false, "nearest_neighbours_Å": {"Fe–F": 1.91, "Fe–Cl": 2.66, "Rb–F": 2.7}, "neighbours": {"Rb": "3 F (2 at 2.70 and 1 at 2.77 Å) and 5 Cl (2 at 3.40, 1 at 3.48 and 2 at 3.53 Å)", "Fe": "2 F at 1.91 Å (180° apart) and 4 Cl at 2.66 Å [FeF₂Cl₄ octahedron, angles 84 to 96°]", "Cl": "2 Fe at 2.66 Å (96° apart) and 5 Rb (2 at 3.40, 1 at 3.48 and 2 at 3.53 Å)", "F": "1 Fe at 1.91 Å and 3 Rb (2 at 2.70 and 1 at 2.77 Å)"}, "shortest_distances_of_other_pairs_Å": {"Rb–Fe": 3.84, "Rb–Rb": 3.96, "Fe–Fe": 3.96}, "lowest_mixture_of_other_formulas": [{"formula": "RbFeF3", "space_group": "I4/mcm", "share_of_atoms": 0.476, "formation_energy_eV_per_atom": -2.786, "structure_is_by_analogy": true}, {"formula": "Rb2FeCl4", "space_group": "I4/mmm", "share_of_atoms": 0.333, "formation_energy_eV_per_atom": -1.834, "structure_is_by_analogy": true}, {"formula": "RbCl", "space_group": "Fm-3m", "share_of_atoms": 0.191, "formation_energy_eV_per_atom": -2.213, "structure_is_from": "the Materials Project"}], "energy_above_that_mixture_meV_per_atom": 15}, "notes_on_the_results": {"notes": ["Another state ties with parallel spins, which are shown by convention.", "Through its 4 Cl and 2 F, Fe shares edges with 2 Fe. That count leaves out Rb.", "The magnetic order is undecided, since the lowest states are too close to rank with confidence.", "The gap depends on the order: in r²SCAN+U and on the same k-points, another state, with opposed spins and no net moment, has a gap that is 0.06 eV wider.", "Occupations of the d shells' natural orbitals, out of 1 for each spin, with U = 2.5 eV on Fe: Fe, majority 1.00 × 4, 0.98 and minority 0.99, 0.13, 0.05, 0.04 × 2.", "The electrons with a U may settle in several states, and this is the lowest that a search found in this cell.", "The band gap is indirect, from a point near k = (1, 0.36, −0.5) to Γ. Both edges of the gap belong to the minority spin. The least direct gap within one spin lies at Γ. Here k is in the reciprocal axes of the conventional cell."]}, "run_times": {"relaxation_and_ground_state": ["The learned potential PET-OMat, first guess at the structure, which DFT may not use (7 atoms): 7 s on 4 vCPUs (Intel Xeon).", "r²SCAN+U single point, 19 runs: from 5 s (7 atoms, 60 k-points, light settings) to 36 s (7 atoms, 240 k-points, spin-polarised) on 4 vCPUs (Intel Xeon), summing to 4.5 min.", "r²SCAN+U single point, 8 runs (spin-polarised): from 4 s (14 atoms, 36 k-points, light settings) to 40 s (28 atoms, 48 k-points, light settings) on 16 vCPUs, summing to 2.0 min.", "r²SCAN+U search for the lowest filling of the orbitals, 2 runs (7 atoms, 24 k-points, spin-polarised, light settings): 11 to 24 s each on 4 vCPUs (Intel Xeon).", "r²SCAN+U relaxation (7 atoms, 60 k-points, spin-polarised, 5 steps): 7 s on 16 vCPUs (Intel Xeon).", "r²SCAN+U single point with band energies, 2 runs (7 atoms, 288 k-points, spin-polarised): 9 s (bands at 14 k-points) and 20 s (bands at 133 k-points) on 16 vCPUs (Intel Xeon).", "Together these used 62 vCPU-minutes."]}}